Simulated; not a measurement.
{"title": "Diffusion of Si through RhAl, by Rh vacancies", "series": ["Guests in RhAl, on the Rh site", "Si in intermetallic compounds, on a host atom's site"], "method": "Plane-wave PAW DFT in our DFT code, in a neutral periodic cell of the ideal crystal, of fixed size, at 0 K, with no zero-point energy or spin–orbit coupling. The learned potential PET-OMat-S 1.0 proposed starting structures, and gives none of the values. r²SCAN relaxed them with quicker settings: a 2×2×2 k-mesh, a smearing of 0.2 eV, coarser grids, larger cores for a host's late metals, and plane waves that fade out around 390 eV. r²SCAN's energies are single points at those structures, on a 8×8×8 mesh (interpolated from a coarser one) with that cutoff at 450 eV and a search for lower electronic and magnetic states, and are extrapolated from a smearing of 0.1 eV to none. PBEsol, RPBE and optB86b-vdW gave single points on the coarse mesh, with spin only where r²SCAN has moments and with those structures stretched to each one's own lattice, and take r²SCAN's correction for the mesh.", "search": "The potential found 6 forms and tried 56 paths between them. r²SCAN then made 7 relaxations, screened the saddles that could matter by single points, and made 4 climbing-image elastic bands, from bent starts. No saddle's vibrations were calculated. The search allows one vacancy, within 5.4 Å of the guest, and at most one host atom on a wrong site, so it leaves out clusters of vacancies. This is diffusion through the perfect lattice, while in a real film grain boundaries are often much faster.", "definitions": "The migration barrier is the highest saddle of the lowest path found on which the guest can travel without end, over the defect's lowest form. The pair has to travel as a whole, so the vacancy must also get round the guest, or leave it and come back. A binding energy is positive where the two attract. The activation energies are the highest saddle over the lone guest on its site, with and without the cost of making the vacancy, and hold at low temperature while few guests are paired. But where a vacancy costs less than the binding energy, most guests on these sites are paired in equilibrium, so the one with equilibrium vacancies counts from the pair, and equals the migration barrier. Clusters aren't allowed for. A guest that prefers another sort of site has to pay that difference too. A removed host atom goes to a reservoir at either of two limits. Each is where the host meets that pure element (face-centred cubic Rh; face-centred cubic Al) or, if that comes first, where the other element's vacancies cost nothing. Each method has its own limits, which are named as in r²SCAN. These are outer bounds, which ignore antisites, the host's other compounds and any that the guest would form. A relaxation volume is by how much the defect would swell a free crystal, and directions are on the conventional cell's three axes.", "known_errors": "Against measurements, the main method's activation energies with equilibrium vacancies, taken at a pure element's chemical potential or midway between the two and not at these records' narrower limits, were 51% off on average (2.25 eV, and at worst 101% too high, for Mo in MoSi₂) for 10 cases in TiC, ZrC, NbC, NiAl, MoSi₂, TiSi₂, CoSi₂ and TiN, and 9 were too high. That misses our mark for the values. The other functionals erred alike. The cell's size and the search's limits explain a part. The rest, which wasn't tested, is probably that real samples are off stoichiometry, and diffuse by clusters of defects or along boundaries. So diffusion in a real film may be many decades faster. The barrier wasn't checked apart from the other terms. In tests, a final mesh 1.6 times as dense moved 9 barriers by 0.01 eV on average (0.4% of their size, and 0.03 eV at most), and 21 vacancies' formation energies by 0.03 eV on average (1.4% of their size, and 0.13 eV at most). Cells of twice the size moved 14 barriers by 0.09 eV on average (3.0% of their size, and 0.39 eV at most), and 12 vacancies' formation energies by 0.07 eV on average (2.3% of their size, and 0.29 eV at most). VASP in our DFT code's place moved 7 barriers by 0.01 eV on average (0.3% of their size, and 0.02 eV at most), and 4 vacancies' formation energies by 0.01 eV on average (0.3% of their size, and 0.02 eV at most). The search can miss a lower path or form. Of 53 routes that a test searched again, twice as hard and with other potentials, 4 ended with a saddle or a resting form over 0.1 eV lower, and 2 with one that much higher, by up to 23% of the barrier. Binding energies are less sure in proportion. The denser mesh moved 7 of them by 0.03 eV on average (9% of their size, and 0.06 eV at most), and the larger cells moved 10 by 0.04 eV (10%, and 0.14 eV at most).", "doubts": ["Some of these results are doubtful; see the notes after them."], "host": {"name": "RhAl", "structure": "CsCl type", "space_group": "Pm-3m (221)", "r²SCAN lattice constants, Å": [2.979, 2.979, 2.979], "r²SCAN bulk modulus, GPa": 213, "supercell": "108 sites, at least 12.64 Å from their images", "formation energy, eV per atom": {"r²SCAN": -1.16, "PBEsol": -1.09, "RPBE": -1.06, "optB86b-vdW": -1.07}, "r²SCAN mean Bader charges, e": {"Rh": -2.15, "Al": 2.15}, "r²SCAN chemical potentials, in eV from the pure elements'": {"Rh-rich (where Al vacancies cost nothing)": {"Rh": -0.2, "Al": -2.13}, "Al-rich (where Rh vacancies cost nothing)": {"Rh": -1.98, "Al": -0.34}}}, "values": {"vacancy's formation energy, eV": {"against pure Rh": {"r²SCAN": 1.98, "PBEsol": 1.94, "RPBE": 1.82, "optB86b-vdW": 1.85}, "Rh-rich (where Al vacancies cost nothing)": {"r²SCAN": 1.78, "PBEsol": 1.94, "RPBE": 1.59, "optB86b-vdW": 1.73}, "Al-rich (where Rh vacancies cost nothing)": {"r²SCAN": 0.0, "PBEsol": 0.0, "RPBE": 0.0, "optB86b-vdW": 0.0}}, "activation energy with equilibrium vacancies, eV": {"Rh-rich (where Al vacancies cost nothing)": {"r²SCAN": 4.56, "PBEsol": 4.71, "RPBE": 4.11, "optB86b-vdW": 4.45}, "Al-rich (where Rh vacancies cost nothing)": {"r²SCAN": 3.0, "PBEsol": 2.9, "RPBE": 2.54, "optB86b-vdW": 2.74}}, "binding energy of the lowest pair, eV": {"r²SCAN": 0.22, "PBEsol": 0.13, "RPBE": 0.02, "optB86b-vdW": 0.02}, "activation energy at a fixed concentration of vacancies, eV": {"r²SCAN": 2.78, "PBEsol": 2.77, "RPBE": 2.52, "optB86b-vdW": 2.72}, "r²SCAN binding energy of a pair 5.16 Å apart, partly with the quicker settings, eV": 0.13, "the path's highest hop that moves the guest": {"in which": "an atom of Al moves 2.31 Å and the guest moves 2.25 Å", "its top over the lowest pair, eV": {"r²SCAN": 0.99, "PBEsol": 0.86, "RPBE": 0.7}}, "directions": "That barrier is for travel in all three dimensions."}, "the lowest form, in r²SCAN": {"form": "The guest is on a site of Al, 0.19 Å from its centre. Empty or shared site: Rh (2.4 Å from the guest). An atom of Al (2.6 Å from the guest) stands on a site of Rh.", "guest's nearest atoms' distances, Å": {"Rh": [2.43, 2.5, 2.5, 2.57, 2.57, 2.63], "Al": [2.6, 2.81, 2.81, 2.94, 3.03]}, "guest's Bader charge, e": 0.33, "guest's Bader volume, Å³": 13.1, "guest's moment, μB": 0.0, "relaxation volume, Å³": -1.7, "atoms around the guest (x y z from it, Å)": "Rh 1.34 -1.52 -1.34; Rh -1.62 1.42 -1.26; Rh 1.26 1.42 1.62; Rh 1.35 -1.50 1.60; Rh -1.60 -1.50 -1.35; Al -1.54 1.42 1.54; Rh -1.58 -1.40 1.58; Al 2.81 0.03 0.08; Al -0.08 0.03 -2.81; Al -0.01 2.94 0.01; Al -0.14 -3.02 0.14; Al -3.18 -0.07 0.09; Al -0.09 -0.07 3.19"}, "the highest saddle, in r²SCAN": {"on a hop in which": "an atom of Rh moves 2.97 Å", "that atom's nearest atoms' distances, Å": {"Si": [2.16], "Al": [2.29, 2.42, 2.57]}, "guest's nearest atoms' distances, Å": {"Rh": [2.16, 2.29, 2.31, 2.44, 2.49, 2.68], "Al": [2.63, 2.63]}, "guest's Bader charge, e": 1.01, "guest's Bader volume, Å³": 9.3, "guest's moment, μB": 0.0, "relaxation volume, Å³": 6.8, "atoms around the guest (x y z from it, Å)": "Rh 0.04 -1.76 -1.25; Rh 1.49 1.12 1.32; Rh -1.56 1.08 1.31; Rh 1.42 1.04 -1.69; Rh -1.52 1.03 -1.68; Al -1.35 -1.91 1.19; Al -0.05 2.62 -0.21; Rh 1.32 -1.91 1.33; Al -0.01 -0.36 2.85; Al 2.83 -0.53 -0.27; Al -3.01 -0.46 -0.30; Al -0.07 -0.47 -3.30"}, "path": {"about": "Energies here are r²SCAN's with the quicker settings, over form A, which is the lowest with the final ones. These hops can be repeated without end, and each round advances the guest by 2.11 Å along [1 1 0] on average.", "forms": {"A": {"energy, eV": 0.0, "form": "The guest is on a site of Al, 0.19 Å from its centre. Empty or shared site: Rh (2.4 Å from the guest). An atom of Al (2.6 Å from the guest) stands on a site of Rh."}, "B": {"energy, eV": 0.32, "form": "The guest is on a site of Al, 0.11 Å from its centre. Empty or shared site: Rh (2.5 Å from the guest). An atom of Al (2.6 Å from the guest) stands on a site of Rh."}, "C": {"energy, eV": 0.1, "form": "The guest is on a site of Rh, 0.21 Å from its centre. Empty site: Rh (4.0 Å from the guest)."}}, "hops": [{"from": "A", "to": "B", "in which": "an atom of Rh moves 2.97 Å", "top, eV": 2.93}, {"from": "B", "to": "A", "in which": "an atom of Rh moves 2.97 Å", "top, eV": 2.93}, {"from": "A", "to": "C", "in which": "an atom of Al moves 2.31 Å and the guest moves 2.25 Å", "top, eV": 0.97}, {"from": "C", "to": "A", "in which": "an atom of Al moves 2.31 Å and the guest moves 2.25 Å", "top, eV": 0.97}, {"from": "A", "to": "A", "in which": "an atom of Al moves 2.37 Å and an atom of Al moves 2.37 Å", "top, eV": 1.3}]}, "notes_on_the_results": {"doubts": ["A host atom's hop limits the path, and atoms can take wrong sites well under its top. Cycles with two host atoms on wrong sites weren't tried, so the barrier is an upper bound.", "The host's atoms are arranged otherwise in the lowest pair than round the lone vacancy. The other methods take r²SCAN's choice for each, which may itself make their binding energies differ."]}, "run_times": ["r²SCAN relaxation of the perfect supercell, in our DFT code (108 atoms): 87 s on 16 vCPUs (AMD EPYC).", "r²SCAN single points at the full cutoff, on the fine mesh with a search for lower electronic states, and on the coarse mesh, in our DFT code, 7 runs (107 to 108 atoms): 42 to 50 s each on one H100.", "single points in PBEsol, RPBE, optB86b-vdW, in our DFT code, 4 runs (107 to 108 atoms): 9 to 37 s each on one H100.", "relaxations of a reference crystal or molecule in each functional, in our DFT code, 8 runs (1 to 8 atoms): 5 to 16 s each on 8 vCPUs (AMD EPYC).", "a search for forms and paths with the learned potential PET-OMat-S 1.0, which only proposes structures (107 atoms): 458 s on 8 vCPUs (AMD EPYC).", "a stretch of the search for the lowest path, which is many r²SCAN relaxations and elastic bands, in our DFT code (107 atoms): 72 s on one H100.", "a search for single sites' forms with the learned potential PET-OMat-S 1.0, which only proposes structures, 2 runs (107 to 108 atoms): 47 to 233 s each on 4 vCPUs (AMD EPYC).", "r²SCAN relaxations of one site, in our DFT code, 2 runs (107 to 108 atoms): 32 to 35 s each on 8 vCPUs (AMD EPYC, AMD EPYC 9755)."]}